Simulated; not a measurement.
{"formula": "La6SbSe3S2", "space_group": "C2/m", "property": "optical response and colour of a metal", "method": {"name": "r²SCAN+rVV10", "program": "dft", "known_error": "In our tests on 21 metals, its reflectance near 633 nm missed the measured one by 4 percentage points in the median, but by 19 to 28 in copper, TiN and AuAl₂, and in an earlier test by 38 in VN."}, "notes": ["The spectrum is that of independent particles, without local fields or spin–orbit coupling. The free electrons' damping isn't calculated, but taken as 0.1 eV. The transitions between bands are smeared by 0.1 eV, and their lifetimes, which would smooth peaks and dips, are left out.", "A reflectance is a flat surface's at normal incidence, and the colour is that of its mirror reflection in daylight. They and ε are means over polarisations. The film is free-standing and has that mean ε, and the sunlight is AM1.5G. The sphere is far smaller than the wavelength, and a value for a range is a mean over photon energy. The dip is the lowest clear local minimum from 390 to 750 nm, and its place is only rough.", "r²SCAN+rVV10 misplaces the f levels of La, so the transitions from or to them are unreliable.", "The lowest plasmon is taken as the first energy at which ε₁ rises through zero with an ε₂ under 2, or under 5 if that zero is sharp. The strongest peak of energy loss can lie far higher. Over 8 eV ε₁ often grazes zero, so the plasmon can be many eV wide, and another zero could have counted. Its energy hasn't been tested against measurement."], "values": {"unscreened_plasma_energy_of_free_electrons_eV": 3.57, "least_unscreened_plasma_energy_over_polarisations_eV": 3.13, "polarisation_of_plasmon_and_onset": "in the direction in which the crystal conducts best", "lowest_plasmon_eV": 11.41, "interband_onset_eV": null, "reflectance_percent": {"450 nm": 22, "550 nm": 20, "633 nm": 15, "650 nm": 16}, "permittivity_at_633_nm": {"ε1": 1.3, "ε2": 2.7}, "dip_in_reflectance": {"wavelength_nm": 620, "reflectance_percent": 15}, "interband_ε2": {"0.5 eV": 46, "0.75 eV": 13, "1 eV": 5.2, "1.25 eV": 3.1, "1.5 eV": 2.3, "2 eV": 2.6, "3 eV": 3.7, "5 eV": 6.4}, "colour_CIELAB": {"L*": 51, "a*": -7, "b*": -5, "C*": 9}, "sunlight_absorbed_by_an_opaque_piece_percent": 51, "daylight_through_a_10_nm_film_percent": 68, "width_of_hyperbolic_range_eV": 0.0, "absorption_of_a_small_sphere_in_water_um2_per_um3": {"400 to 700 nm": 20, "700 to 1350 nm": 25}, "mean_interband_ε2_from_800_to_2500_nm": 9.9}, "structure": {"cell": {"a": 18.783, "b": 4.309, "c": 8.623, "beta": 103.5}, "sites": [["La", "4i", 0.1713, 0, 0.0976], ["La", "4i", 0.1707, 0, 0.5746], ["La", "4i", 0.494, 0, 0.7375], ["Sb", "2a", 0, 0, 0], ["Se", "2c", 0, 0, 0.5], ["Se", "4i", 0.3368, 0, 0.1688], ["S", "4i", 0.3315, 0, 0.6646]], "relaxed_in": "r²SCAN+rVV10", "starting_structure": "a calculated one from the Alexandria database"}, "ground_state": {"method": "r²SCAN+rVV10", "program": "dft", "energy_above_hull_meV_per_atom": 31, "magnetic_order": "none"}, "notes_on_the_results": {"notes": ["The free electrons' plasma energy is 3.57 eV (3.9 along b, 3.7 at 37° from a and 3.1 at 24° from c). The plasmon is given for light polarised in the direction in which the crystal conducts best. That polarisation's ε₁ first rises through zero at 1.82 eV, but with an ε₂ of 2.6 that is too damped to count as a plasmon. With such a loss a zero counts only if its width is under a fifth of its energy, and this one's width is 0.50 eV. The lowest zero that is sharp, or has little loss, is the plasmon at 11.41 eV.", "Up to 8 eV, the mean ε₂ of the transitions between bands has local peaks of 4.8 at 2.6 eV and 8.6 at 5.5 eV. For light polarised in the direction in which the crystal conducts best, the ε₂ of the transitions between bands is already over 1 at 0.3 eV, the lowest energy that is looked at, so no onset is given. A clear window, in which it stays under 1 just above the plasmon, is looked for only where the plasmon lies under 5 eV.", "At 633 nm, depending on the polarisation, the reflectance runs from 14 to 16%, a contrast of 2 points.", "Between 0.5 and 5 eV, a small sphere of it in water absorbs with its most prominent peak at 1.57 eV, where its cross-section for each volume is 67 μm² per μm³ and ε is −3.2 + 2.3i for the polarisation that absorbs most. The sphere's plasmon needs ε₁ near −3.5 and a small ε₂.", "From 6.67 eV to 7.08 eV, ε₁ is negative for one polarisation and positive for another, and that is the widest of several such stretches. But to count as hyperbolic it has to be larger in size than ε₂ in both, and no such range is 0.05 eV wide. Within that stretch it comes nearest at 6.86 eV, where ε is −0.16 + 6.3i nearly perpendicular to the ab plane and 0.15 + 6.1i at 6° from a."]}, "run_times": {"this_property": ["r²SCAN+rVV10 single point with independent-particle optics (12 atoms, 200 k-points, 100-point k-mesh for the optics, 237 bands, k·p interpolation between the k-points): 89 s on 16 vCPUs (AMD EPYC)."]}}